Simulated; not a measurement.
{"formula": "K4LiPa3S8", "space_group": "R-3m", "property": "magnetic ground state among collinear orders", "method": {"name": "r²SCAN+rVV10", "program": "dft", "known_error": "On compounds of Ce, Yb and the actinides in our tests, it told rightly whether a magnet has a net moment or is an antiferromagnet in 29 of 41, and gave moments to 30 of 43 that have no magnetic order. Its competing phases and elements may have used any of our builds. Put on one zero, their energies agreed within 0.13 meV per atom in nine of ten, but about one magnetic run in fifty ended in another state."}, "notes": ["The moments are spins alone, and a site's is that within a sphere whose radius is about 0.4 of its atom's shortest bond.", "The values with spin–orbit coupling rest on a further run, with no atom moved and the spins started along c. All the others leave it out.", "The polarisation is averaged over about 0.1 eV.", "Few compounds of Pa have been made, so a missing competing phase is likelier than usual.", "A partly filled 5f shell has several states in r²SCAN, and a calculation can end in one that is up to 0.1 eV per atom above the lowest, with another gap and another ranking of the magnetic orders.", "The moments on protactinium are the spins alone, without the orbital moment, which opposes the spin and is usually as large or larger. The real moments on protactinium, and their order, may be quite different, or they may vanish.", "r²SCAN+rVV10 can give a metal moments that are too large, or that the real one lacks, and can choose the wrong order."], "caution": "Some of these results are doubtful; see the notes after them.", "structure": {"cell": {"a": 8.071, "c": 21.92}, "sites": [["K", "3a", 0, 0, 0], ["K", "9e", 0.5, 0, 0], ["Li", "3b", 0, 0, 0.5], ["Pa", "9d", 0.5, 0, 0.5], ["S", "6c", 0, 0, 0.236], ["S", "18h", 0.163, 0.837, 0.0983]], "relaxed_in": "r²SCAN+rVV10", "starting_structure": "a calculated one from the Alexandria database"}, "values": {"magnetic_order": "ferromagnetic", "kind_of_order_is_decided_in_this_method": false, "net_moment_μB_per_formula_unit": 4.0, "magnetisation_T": 0.11, "site_moments_μB": {"Pa": 1.01}, "spin_polarisation_at_fermi_level_percent": 100, "whole_band_gap_of_the_insulating_spin_eV": 3.02, "with_spin_orbit": {"sizes_of_spin_moments_μB": {"Pa": 0.91}, "net_spin_moment_μB_per_formula_unit": 3.78}, "without_it_on_the_same_k_points": {"sizes_of_spin_moments_μB": {"Pa": 1.01}, "net_spin_moment_μB_per_formula_unit": 4.0}, "list_of_orders": [{"order": "parallel spins", "energy_meV_per_magnetic_atom": 0}, {"order": "spins opposed in none of the Pa–Pa pairs at 4.04 Å and all at 7.67 Å", "energy_meV_per_magnetic_atom": 1.4}, {"order": "spins opposed in 2/3 of the Pa–Pa pairs at 4.04 Å and 1/3 at 7.67 Å", "energy_meV_per_magnetic_atom": 58}, {"order": "spins opposed in 1/3 of the Pa–Pa pairs at 4.04 Å and 5/6 at 7.67 Å", "energy_meV_per_magnetic_atom": 59}]}, "ground_state": {"method": "r²SCAN+rVV10", "program": "dft", "energy_above_hull_meV_per_atom": 44}, "notes_on_the_results": {"notes": ["By their coarse meshes of k-points, the list's energies can be several meV off.", "The magnetic order is undecided, since the lowest states are too close to rank with confidence. One of them has opposed spins and no net moment, and the values are for another.", "This is the lowest state found from eight collinear starts. The list's distances and energies, per Pa, are from rougher runs with fewer k-points, on the structure relaxed from parallel spins. With the two compared states relaxed and with the full k-points, the best other state lies 2.3 meV per Pa higher. The list leaves out further states, from +60 up.", "It is a half-metal, with its gap in the minority spin. r²SCAN puts the filled 5f levels of protactinium too high and the empty ones too low, which can close a gap, and then makes its magnetic order and spin polarisation unreliable."]}}